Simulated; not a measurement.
{"formula": "CaFe2I8", "space_group": "C2/m", "property": "effective masses", "method": {"name": "r²SCAN+U+rVV10 without spin–orbit coupling or phonons, as the bare bands' conductivity masses, averaged over each edge's carriers at 300 K", "program": "The DFT code and BoltzTraP2 26.3.1"}, "notes": ["A carrier's mass is the harmonic mean over directions.", "The distance to the next band is the least at one k-point, among the states within 0.1 eV of the edge.", "Spin–orbit coupling on its heavy atoms can change the masses markedly.", "The moments are held in their order, which a real crystal may have lost at 300 K. Another order, even of nearly the same energy, can halve or double a heavy mass.", "These masses can depend strongly on the U, and with the same U two codes differed by a quarter in one of our tests. Real carriers in such a crystal may hop as small polarons, which are left out.", "The remaining notes are on the crystal's structure and ground state.", "In our tests on five chlorides and bromides, the gap in r²SCAN with a U was up to 1.5 eV too narrow.", "With spin–orbit coupling a gap in r²SCAN+U+rVV10 is usually too narrow, so it needn't be nearer the real one than the gap without.", "r²SCAN+U+rVV10 can choose the wrong magnetic order, or give one to a crystal that really has none."], "caution": "Some of these results are doubtful; see the notes after them.", "structure": {"cell": {"a": 14.967, "b": 8.556, "c": 7.015, "beta": 93.49}, "sites": [["Ca", "2a", 0, 0, 0], ["Fe", "4i", 0.1756, 0, 0.6275], ["I", "4i", 0.1777, 0, 0.2609], ["I", "4i", 0.3352, 0, 0.7579], ["I", "8j", 0.0894, 0.2424, 0.7423]], "relaxed_in": "r²SCAN+U+rVV10 (U = 2.5 eV on Fe)", "starting_structure": "a calculated one from the Alexandria database"}, "values": {"electron_mass_mₑ": 6.0, "electron_masses_by_direction_mₑ": {"along b": 2.4, "at 14° from c": 18, "at 14° from the normal to the bc plane": 26}, "electron_density_of_states_mass_mₑ": 8.3, "effective_density_of_conduction_states_at_300_K_per_cm3": 6e+20, "distance_to_the_next_conduction_band_of_its_spin_eV": 0.0, "hole_mass_mₑ": 3.2, "hole_masses_by_direction_mₑ": {"along b": 1.3, "at 2° from the normal to the ab plane": 8.0, "at 2° from a": 20}, "hole_density_of_states_mass_mₑ": 4.6, "effective_density_of_valence_states_at_300_K_per_cm3": 2.4e+20, "distance_to_the_next_valence_band_of_its_spin_eV": 0.01}, "ground_state": {"method": "r²SCAN+U+rVV10", "program": "dft", "energy_above_hull_meV_per_atom": 84, "magnetic_order": "antiferromagnetic"}, "notes_on_the_results": {"notes": ["HSE06 puts a band edge in another valley, so the masses may differ from these.", "The magnetic cell is twice as large as the crystal's primitive cell. That folds the bands, so the next band can be the same one, brought from another wavevector.", "The remaining notes are on the crystal's structure and ground state.", "The crystal's relaxation moved far from the starting structure.", "The ground state's band edges weren't searched for again with spin–orbit coupling, so its gap with that may be too wide."], "on_the_method": {"known_error": "We have no test on magnets or on bands as narrow as its electrons' and holes', whose masses depend strongly on the functional and the U, and whose real carriers often hop as small polarons."}}, "run_times": {"this_property": ["r²SCAN+U+rVV10 single point with band energies, 5 runs (22 atoms, 48 k-points, spin-polarised): from 1.9 min (bands at 171 k-points) to 14 min (bands at 320 k-points) on 16 vCPUs, summing to 34 min.", "BoltzTraP2, band interpolation and Boltzmann transport (22 atoms, 40 bands, 275 irreducible k-points): 9 s on 4 vCPUs (AMD EPYC).", "Together these used 9.2 vCPU-hours."]}}